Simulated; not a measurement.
{"formula": "CuHg2BS4", "space_group": "I-4", "property": "point defect", "of": {"defect": "La on Hg's site", "site": ["Hg", "2c", 0, 0.5, 0.25]}, "method": {"name": "r²SCAN supercell at one k-point, searched from several starting structures in PBEsol, corrected for its size, and set against HSE06's band edges", "program": "VASP 6.6.1, with our DFT code for the band edges and the permittivity, and pydefect 0.10.1 for the correction"}, "notes": ["Only the nearest neighbours are listed, so longer bonds may be left out.", "The remaining notes are on the crystal's structure and ground state.", "r²SCAN puts Cu's and Ag's filled d levels too high, so such a compound's gap is typically 0.6 to 1.1 eV too narrow, and can close."], "caution": "Some of these results are doubtful; see the notes after them.", "structure": {"cell": {"a": 5.493, "c": 10.195}, "sites": [["Cu", "2a", 0, 0, 0], ["Hg", "2b", 0, 0, 0.5], ["Hg", "2c", 0, 0.5, 0.25], ["B", "2d", 0, 0.5, 0.75], ["S", "8g", 0.1786, 0.2794, 0.8638]], "relaxed_in": "r²SCAN", "starting_structure": "a calculated one from the Alexandria database"}, "values": {"host_band_gap_eV": 1.25, "stable_charges": [1, 0], "transition_levels": [{"charges": "+1/0", "above_valence_band_eV": 1.25, "below_conduction_band_eV": 0.01, "kind": "shallow donor"}], "formation_energy_with_fermi_level_at_valence_band_top_eV": {"+1": 0.47, "0": 1.72, "-1": 3.19}, "formation_energy_with_fermi_level_in_mid_gap_eV": 1.1, "growth_for_these_energies": {"favours_the_defect": "most", "chemical_potentials_from_elements_at_0_K_eV": {"La": -5.77, "Hg": 0.0}, "in_equilibrium_with": ["the phases into which the crystal would decompose, in its place", "elemental Hg", "solid HgS from the Materials Project", "solid CuBS₂ from the Materials Project", "solid LaBS₃ (structure by analogy)", "solid LaCu₂BS₄ from our own calculations"]}}, "ground_state": {"method": "r²SCAN", "program": "our DFT code", "energy_above_hull_meV_per_atom": 34, "magnetic_order": "none"}, "notes_on_the_results": {"notes": ["Charges from +1 to −1 were calculated, in a supercell of 48 atoms whose images lie 10.1 Å apart. There, at one mean-value k-point, away from Γ, VASP relaxed 14 defect structures with PBEsol, and then, with r²SCAN, the best at each charge that the defect held. A relaxation stops, often at its first step in the second functional, once it is predicted to gain under 4 meV more in the first or 8 meV in the second, and that gain is counted. One that runs out of steps may have up to 50 meV left. The size correction (after Kumagai and Oba) uses a static permittivity of 17.2 to 19.8 by axis, from our DFT code's perturbation theory with r²SCAN. That functional gives this crystal a direct gap of only 0.44 eV, so the permittivity is a rough one, from a coarse k-mesh that avoids the points of high symmetry. Of two sites it is on the one that is lowest at a charge of +1, by 0.58 eV in PBEsol. Its other charges were started only there, and on another site its levels may differ.", "Aligned by the mean electrostatic potential, HSE06's valence-band top lies 0.59 eV below r²SCAN's, and its conduction-band bottom 0.21 eV above r²SCAN's, whose gap is 0.45 eV with the supercell's settings. These values leave out spin–orbit coupling, which hardly changes the ground state's gap. Unless it is said below, a deep level stays put while those edges move, so its depth changes by that edge's shift.", "The level (+1/0) is shallow: no deeper state of its electron was found by a search that began in PBEsol, and a hydrogen-like model with a calculated band mass of 0.14 free-electron masses binds it by under 0.01 eV. No negative state was found to be stable in the gap (though the crossing (+1/−1) lies only 0.11 eV inside the conduction band).", "At a charge of +1, it has 4 S at 2.75 to 2.83 Å, where Hg had 4 S at 2.61 Å, and lies 0.4 Å off the site.", "At a charge of −1 it or the atoms near it can rearrange, but the best such structure that was found misses being stable by 0.22 eV where it comes nearest: it has 5 S at 2.78 to 3.24 Å, where Hg had 4 S at 2.61 Å, and one S atom has moved 1.0 Å towards the defect's site.", "These energies put the crystal 34 meV per atom above its competing phases of other formulas, so it is taken as level with them, which narrows the chemical potentials' range or fixes them.", "At a charge of −1 at least one starting structure didn't settle, or rearranged the whole cell, and is left out. Where La has a partly filled d or f shell, its levels are less sure, since r²SCAN misplaces such a shell."], "on_the_method": {"known_error": "Twenty donors' levels were 0.15 eV from measured ones on average, but the seven deeper than 0.1 eV were 0.4 off and the worst 1.4; formation energies were 0.5 eV off for Schottky and Frenkel pairs, nearly all in halides, and a like calculation of neutral oxygen vacancies was 0.8 eV off."}}, "run_times": {"this_property": ["Our DFT code, HSE06 single point with band energies (8 atoms, 5×5×5 k-mesh, bands at 2 k-points): 1.9 min on 16 vCPUs (Intel Xeon).", "Our DFT code, r²SCAN single point with band energies (8 atoms, 128 k-points, bands at 4 k-points): 4 s on 4 vCPUs (AMD EPYC 9R45).", "Our DFT code, r²SCAN DFPT permittivity and Born charges with their ground state (8 atoms, 4×4×4 k-mesh): 3.5 min on 4 vCPUs (AMD EPYC 9R14).", "Our DFT code, r²SCAN DFPT Γ-point phonons with their ground state (8 atoms, 4×4×4 k-mesh): 15 min on 4 vCPUs (AMD EPYC 9R45).", "pydefect, finite-size charge corrections, 12 runs: 2 s each on 4 vCPUs (Intel Xeon), summing to 24 s.", "Its runs, timed or not, include those on the perfect crystal, and any on an element, but not those behind its hull of competing phases."]}}